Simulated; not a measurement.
{"formula": "Mg4PtZn2", "space_group": "R-3m", "property": "plasma frequency and Fermi velocity", "method": {"name": "r²SCAN", "program": "The DFT code and BoltzTraP2 26.3.1", "known_error": "In our tests on 28 metals, its plasma frequencies missed the measured ones by 13% in the median and were mostly too high, most of all in the magnets Fe and FeSn, at 1.7 and 2.6 times the measured."}, "notes": ["BoltzTraP2 interpolated the bands from 169 irreducible k-points. The sums over the Fermi surface are at 300 K, without spin–orbit coupling. The plasma frequency is Drude's, unscreened. All electrons are taken to have one mean free path λ, which isn't calculated. Correlations that make electrons heavier are left out."], "structure": {"cell": {"a": 4.52, "c": 21.659}, "sites": [["Mg", "6c", 0, 0, 0.1265], ["Mg", "6c", 0, 0, 0.3759], ["Pt", "3a", 0, 0, 0], ["Zn", "6c", 0, 0, 0.2531]], "relaxed_in": "r²SCAN", "starting_structure": "a calculated one from the Alexandria database"}, "values": {"plasma_frequency_eV": 5.6, "rms_fermi_velocity_1e5_m_per_s": 8.82, "resistivity_times_mean_free_path_1e-16_ohm_m2": 15.0, "lowest_plasma_frequency_eV": 4.68, "highest_plasma_frequency_eV": 6.01, "resistivity_times_mean_free_path_along_best_axis_1e-16_ohm_m2": 13.5, "resistivity_times_mean_free_path_along_worst_axis_1e-16_ohm_m2": 19.2}, "ground_state": {"method": "r²SCAN", "program": "dft", "energy_above_hull_meV_per_atom": 109, "magnetic_order": "none"}, "notes_on_the_results": {"notes": ["The plasma frequency is 6.01 eV in the ab plane and 4.68 along c, with a root mean square of 5.60. On their own k-mesh, these sums have 0.28 states per eV and atom at the Fermi level.", "The resistivity times λ is 13.5 × 10⁻¹⁶ Ω m² in the ab plane and 19.2 along c, with a harmonic mean of 15.0."]}, "run_times": {"this_property": ["r²SCAN single point with band energies, 2 runs (7 atoms, 392 k-points): 10 s (bands at 80 k-points) and 12 s (bands at 169 k-points) on 4 vCPUs (Intel Xeon).", "r²SCAN single point with band energies (7 atoms, 392 k-points, bands at 320 k-points): 10 s on 16 vCPUs (Intel Xeon).", "BoltzTraP2, band interpolation and Boltzmann transport, 2 runs (7 atoms, 5 bands): 10 s (80 irreducible k-points) and 10 s (169 irreducible k-points) on 4 vCPUs (AMD EPYC).", "Together these used 5.5 vCPU-minutes."]}}